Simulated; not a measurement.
{"formula": "TlScIn2Cl6", "space_group": "R-3", "property": "Bader charges", "method": {"name": "r²SCAN+rVV10, with Bader's analysis of the density", "program": "our DFT code", "known_error": "In our tests on over 100 crystals, our DFT code's and VASP's mean charges of an element differed by 0.01 e in the median, and by about 0.3 e at most, in perchlorates, where our DFT code's match a calculation with all the electrons."}, "notes": ["A Bader charge is not an oxidation state: in a salt it's usually smaller, and in an alloy it also counts how the atoms share the space.", "Our own script averages the atoms' charges, and gives any maximum of the density on a bond between two like atoms of a non-metal or metalloid to those atoms.", "The values leave out spin–orbit coupling.", "The remaining notes are on the crystal's structure and ground state.", "The gap of a halide in r²SCAN+rVV10 is typically 25 to 35% too narrow, by our tests.", "With spin–orbit coupling a gap in r²SCAN+rVV10 is usually too narrow, so it needn't be nearer the real one than the gap without."], "structure": {"cell": {"a": 8.076, "c": 15.529}, "sites": [["Tl", "3a", 0, 0, 0], ["Sc", "3b", 0, 0, 0.5], ["In", "6c", 0, 0, 0.2577], ["Cl", "18f", 0.0326, 0.2625, 0.5944]], "relaxed_in": "r²SCAN+rVV10", "starting_structure": "a calculated one from the Alexandria database"}, "values": {"mean_charges_e": {"Tl": 0.75, "Sc": 2.0, "In": 0.81, "Cl": -0.73}, "mean_basin_volumes_Å3": {"Tl": 31.8, "Sc": 9.5, "In": 33.1, "Cl": 30.6}}, "ground_state": {"method": "r²SCAN+rVV10", "program": "our DFT code", "energy_above_hull_meV_per_atom": 24, "magnetic_order": "none"}, "notes_on_the_results": {"notes": ["The remaining notes are on the crystal's structure and ground state.", "The crystal's relaxation began in space group R3 with 10 atoms in the primitive cell, and ended within 0.03 Å of the higher symmetry of space group R-3."]}, "run_times": {"this_property": ["Our DFT code, r²SCAN+rVV10 single point with Bader charges (10 atoms, 162 k-points): 42 s on 4 vCPUs (AMD EPYC)."]}}